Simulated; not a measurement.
{"formula": "MgZn2Se3", "space_group": "Cc", "property": "elastic stiffness", "method": {"name": "r²SCAN, from the stresses under strains of about 1% with the atoms relaxed, at 0 K", "program": "dft", "known_error": "In our tests of r²SCAN on semiconductors and insulators without moments, the bulk modulus was typically 6% from the measured one (167 crystals), and the shear modulus 4%, mostly too high (57)."}, "notes": ["The constants are the independent ones, in Voigt's notation, with x along a and y in the plane of a and b.", "The first three moduli are a polycrystal's, as Hill's means of Reuss's and Voigt's bounds, and they give the sound speeds and the Debye temperature. The hydrostatic bulk modulus is a single crystal's, in the limit of zero pressure. The minimum conductivity is Cahill's estimate of what vibrations alone would carry in the same solid fully disordered, at high temperature, and isn't the crystal's.", "An elastically stable crystal can still have unstable vibrations.", "The remaining notes are on the crystal's structure and ground state.", "The gap in r²SCAN is typically 20 to 30% too narrow, by our tests."], "structure": {"cell": {"a": 7.051, "b": 12.238, "c": 7.042, "beta": 109.34}, "sites": [["Mg", "4a", 0, 0.0856, 0], ["Zn", "4a", 0.0007, 0.2527, 0.5005], ["Zn", "4a", 0.0019, 0.4172, 0.0005], ["Se", "4a", 0.37, 0.411, 0.1162], ["Se", "4a", 0.3714, 0.2432, 0.629], ["Se", "4a", 0.3861, 0.0824, 0.1296]], "relaxed_in": "r²SCAN", "starting_structure": "a calculated one from the Alexandria database"}, "values": {"bulk_modulus_GPa": 59.3, "shear_modulus_GPa": 24.5, "young_modulus_GPa": 64.6, "poisson_ratio": 0.32, "elastically_stable": true, "elastic_constants_GPa": {"C11": 98.3, "C12": 43.5, "C13": 36.0, "C22": 98.6, "C23": 37.0, "C33": 104, "C44": 22.0, "C55": 21.2, "C66": 27.7, "C15": 9.4, "C25": -9.0, "C35": -0.3, "C46": -9.3}, "density_g_per_cm3": 4.54, "hydrostatic_bulk_modulus_GPa": 59.3, "bulk_modulus_bounds_GPa": [59.3, 59.3], "shear_modulus_bounds_GPa": [22.5, 26.5], "universal_anisotropy_index": 0.88, "bulk_over_shear_modulus": 2.42, "young_moduli_along_x_y_z_GPa": [66.9, 67.0, 85.5], "linear_compressibilities_along_x_y_z_per_TPa": [5.67, 5.5, 5.68], "longitudinal_sound_speed_km_per_s": 4.5, "transverse_sound_speed_km_per_s": 2.32, "mean_sound_speed_km_per_s": 2.6, "debye_temperature_K": 269, "minimum_lattice_thermal_conductivity_W_per_m_K": 0.61}, "ground_state": {"method": "r²SCAN", "program": "dft", "energy_above_hull_meV_per_atom": 13, "magnetic_order": "none"}, "run_times": {"this_property": ["r²SCAN relaxation in a fixed cell for the elastic constants, 8 runs (12 atoms, 4×4×4 k-mesh, 4 steps): 14 to 53 s each on 16 vCPUs, summing to 4.2 min."]}}